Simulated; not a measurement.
{"formula": "ScTaO4", "space_group": "Pnc2", "property": "point defect", "of": {"defect": "W on Ta's site"}, "method": {"name": "r²SCAN supercell at one k-point, searched from several starting structures in PBEsol, relaxed in VASP, given its energies by single points in our DFT code, corrected for its size, and set against HSE06's band edges", "program": "VASP 6.6.1 for the supercells' structures, with our DFT code for their energies, our DFT code for the band edges and the permittivity, and pydefect 0.10.1 for the correction", "known_error": "Twenty donors' levels were 0.15 eV from measured ones on average, but the seven deeper than 0.1 eV were 0.4 off and the worst 1.4; formation energies were 0.5 eV off for Schottky and Frenkel pairs, nearly all in halides, and a like calculation of neutral oxygen vacancies was 0.8 eV off. All those tests but the oxygen vacancies' had VASP's energies for the supercells, and not our DFT code's. The cells weren't relaxed again in our DFT code, which would usually change the energies only slightly. A capture's relaxation and emission peak are more sensitive to that."}, "notes": ["Charges from +1 to −3 were calculated, in a supercell of 96 atoms whose images lie 11.1 Å apart. There, at one mean-value k-point, away from Γ, VASP relaxed 21 defect structures with PBEsol, and then, with r²SCAN, the best at each charge that the defect held. A relaxation stops, often at its first step in the second functional, once it is predicted to gain under 4 meV more in the first or 8 meV in the second, and that gain is counted. One that runs out of steps may have up to 50 meV left. The size correction (after Kumagai and Oba) uses a static permittivity of 21 to 27 by axis.", "Spin–orbit coupling is left out, though it is strong in the 5d shell of W, so any level or spin that involves that shell is less sure.", "The remaining notes are on the crystal's structure and ground state.", "In a wide-gap oxide of Ti, V, Nb, Ta, Mo or W, the gap in r²SCAN is typically 0 to 15% below the measured edge of absorption, by our tests."], "caution": "Some of these results are doubtful; see the notes after them.", "structure": {"cell": {"a": 5.141, "b": 4.781, "c": 5.686}, "sites": [["Sc", "2a", 0, 0, 0], ["Ta", "2b", 0.5, 0, 0.354], ["O", "4c", 0.1862, 0.212, 0.2857], ["O", "4c", 0.342, 0.738, 0.5638]], "relaxed_in": "r²SCAN", "starting_structure": "a calculated one from the Alexandria database"}, "values": {"host_band_gap_eV": 5.24, "stable_charges": [1, 0, -1, -2], "further_charges_may_be_stable": true, "transition_levels": [{"charges": "+1/0", "above_valence_band_eV": 3.83, "below_conduction_band_eV": 1.41}, {"charges": "0/-1", "above_valence_band_eV": 4.51, "below_conduction_band_eV": 0.73}, {"charges": "-1/-2", "above_valence_band_eV": 4.81, "below_conduction_band_eV": 0.43}], "formation_energy_with_fermi_level_at_valence_band_top_eV": {"+1": -3.37, "0": 0.47, "-1": 4.97, "-2": 9.78, "-3": 15.68}, "formation_energy_with_fermi_level_in_mid_gap_eV": -0.75, "growth_for_these_energies": {"favours_the_defect": "most", "chemical_potentials_from_elements_at_0_K_eV": {"W": 0.0, "Ta": -3.2}, "in_equilibrium_with": ["solid WO₂ from the Materials Project", "solid Sc₂WO₆ (structure by analogy)"]}, "unpaired_electrons": {"+1": 0, "0": 1, "-1": 2, "-2": 3}, "capture_of_a_carrier": {"charge_before": 0, "captures": "hole", "zero_phonon_line_eV": 3.84, "relaxation_energy_eV": null, "mean_phonon_energy_meV": null, "huang_rhys_factor": null, "classical_barrier_to_nonradiative_capture_eV": null, "emission_peak_if_radiative_eV": null, "emission_width_at_300_K_eV": null}}, "ground_state": {"method": "r²SCAN", "program": "our DFT code", "energy_above_hull_meV_per_atom": 17, "magnetic_order": "none"}, "notes_on_the_results": {"notes": ["Aligned by the mean electrostatic potential, HSE06's valence-band top lies 0.71 eV below r²SCAN's, and its conduction-band bottom 0.39 eV above r²SCAN's, whose gap is 4.14 eV with the supercell's settings. These values leave out spin–orbit coupling, which narrows the ground state's gap by 0.02 eV. Unless it is said below, a deep level stays put while those edges move, so its depth changes by that edge's shift.", "The formation energies and levels are from single points in our DFT code with r²SCAN, at the same k-point, on the structures that VASP relaxed: the perfect cell's and the defect's at charges of +1, 0, −1, −2 and −3. The elements' energies are our DFT code's too, as the chemical potentials are. The structures, the spins, the orbitals that decide which states count and the relaxation that follows a capture are VASP's. So are r²SCAN's own gap and band edges above, and the energy by which the perfect crystal traps a carrier, which therefore compares only roughly with the energies here.", "At a charge of +1, it has 6 O at 1.83 to 2.12 Å, where Ta had 6 O at 1.91 to 2.16 Å. At a charge of 0, with one unpaired electron and 78% of the atoms' spin on one W, it has 6 O at 1.88 to 2.12 Å, where Ta had 6 O at 1.91 to 2.16 Å. At a charge of −1, with two unpaired electrons and 81% of the atoms' spin on one W, it has 6 O at 1.97 to 2.12 Å, where Ta had 6 O at 1.91 to 2.16 Å. At a charge of −2, with three unpaired electrons and 77% of the atoms' spin on one W, it has 6 O at 2.05 to 2.09 Å, where Ta had 6 O at 1.91 to 2.16 Å.", "At a charge of 0 the defect can capture a hole from the valence-band top, which frees 3.84 eV. The energy that the atoms then give to phonons is too sensitive to the small forces that were left on the initial structure, so it isn't given, and nor is what follows from it. Any error in HSE06's gap passes into these energies. Transitions within W's own d or f shells weren't calculated. The hole is taken from its band's edge, though by this method it first traps itself in this crystal, by 0.71 eV, which would lower the zero-phonon line by as much.", "Where W has a partly filled d or f shell, its levels are less sure, since r²SCAN misplaces such a shell. At a charge of −3 a state with two unpaired electrons lay lowest in PBEsol, but had some of its charge in a band. So the one that was kept, with no unpaired electrons, may be an excited state, and that charge more stable than it seems.", "O₂ is taken as no richer than at 1000 K and 1 bar, and all else is at 0 K. With the Fermi level less than 3.37 eV above the valence-band top, or less than 0.35 eV below the conduction-band bottom, its energy is below zero, so it would form until it had pushed the Fermi level back.", "By this method, the last electron at a charge of −2 is bound hardly more deeply, if at all, than one that traps itself in the perfect crystal, which gains 0.30 eV with its self-interaction avoided. So it may belong or pass to the host, and that charge may not be stable. Each charge's spin was chosen at a k-point that splits degenerate levels, and in PBEsol unless another came close there, so a higher one may be the true one. Only the nearest neighbours are listed, so longer bonds may be left out. In such a compound of Ta, HSE06's gap may be too wide as well as too narrow, and the levels' depths err with it. The edges' error also passes into the formation energies of charged states, and of those with a shallow or localised carrier.", "The remaining notes are on the crystal's structure and ground state.", "The crystal lies 17 meV per atom above another structure of this formula, one from the Materials Project in space group P2/c."]}, "run_times": {"this_property": ["Our DFT code, r²SCAN single point (12 atoms, 72 k-points): 10 s on 4 vCPUs (AMD EPYC).", "Our DFT code, HSE06 single point with band energies (12 atoms, 36 k-points, bands at 1 k-point): 24 s on 16 vCPUs (AMD EPYC).", "Our DFT code, r²SCAN single point with band energies (12 atoms, 128 k-points, bands at 4 k-points): 13 s on 4 vCPUs (AMD EPYC).", "Our DFT code, r²SCAN DFPT Γ-point phonons, permittivity and Born charges with their ground state (12 atoms, 72 k-points, further k-points of its own for the field's response): 25 s on 16 vCPUs (AMD EPYC).", "pydefect, finite-size charge corrections, 26 runs: 2 to 4 s each on 4 vCPUs, summing to 70 s.", "Our DFT code, r²SCAN single point, 6 runs (96 atoms, 1 k-point): from 24 s (charged cell) to 3.3 min (spin-polarised, charged cell) on 4 vCPUs, summing to 8.1 min.", "Its runs, timed or not, include those on the perfect crystal, and any on an element, but not those behind its hull of competing phases."]}}